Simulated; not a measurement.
{"formula": "Y2CuZn3Ga4", "space_group": "P-4m2", "property": "orbital make-up of the electronic states", "method": {"name": "r²SCAN, with Löwdin's projections of the states", "program": "our DFT code", "known_error": "In our tests on 61 crystals, our DFT code and VASP agreed within 0.05 eV on a centre and 1 point on a share nine times in ten, but another choice of orbitals often changes a share by 10 to 60% of itself, and typically moves a centre by 0.1 eV, or by 0.3 for an early metal's d and 0.7 for a metal's p."}, "notes": ["Our DFT code projects the states on free atoms' orbitals, made orthogonal by Löwdin's method, and our own script averages over energy, so counts and shares are approximate.", "A shell's centre is the mean energy of the middle 80% of its filled states, over all its element's atoms, and its marks are the means around their 10% and 90% points. Its count includes its share of the bonds, so a formally empty shell has one too.", "In our tests against measurement (in arXiv:1505.05245 and arXiv:2007.11150), r²SCAN put the d states of Zn and Cd 1.6 to 3.2 eV too high.", "Energies are from the Fermi level, and states are counted down to −12 eV, or −17 for Y 4d, Zn 3d, Ga 4s and Ga 4p. A shell may have gaps between its marks, so its centre is a mean and needn't be a level. Weight in a distant band can pull a mark far out, and the centre too.", "Densities of states are of both spins, and are converged to about 5%, except beside narrow peaks and in dips. Those at the Fermi level are averaged over about 0.1 eV, so beside a steep edge they take in its tail.", "The rest of the states lies in shells that aren't named, such as most elements' outer s, or in no orbital, as between the atoms. Most metals' empty p shells aren't projected on, so their neighbours' counts and shares take in part of that weight.", "The d shell of Y is wide enough to take in part of the neighbours' states, so its weight in the filled states and at the Fermi level can be too high."], "structure": {"cell": {"a": 4.093, "c": 10.535}, "sites": [["Y", "2g", 0, 0.5, 0.2433], ["Cu", "1a", 0, 0, 0], ["Zn", "1b", 0.5, 0.5, 0], ["Zn", "2g", 0, 0.5, 0.642], ["Ga", "1c", 0.5, 0.5, 0.5], ["Ga", "1d", 0, 0, 0.5], ["Ga", "2g", 0, 0.5, 0.8695]], "relaxed_in": "r²SCAN", "starting_structure": "a calculated one from the Alexandria database"}, "values": {"filled_shells": {"Y 4d": {"electrons_per_atom": 2.3, "centre_eV": -2.31, "lower_mark_eV": -7.0, "upper_mark_eV": -0.3}, "Cu 3d": {"electrons_per_atom": 9.7, "centre_eV": -3.23, "lower_mark_eV": -3.9, "upper_mark_eV": -2.3}, "Zn 3d": {"electrons_per_atom": 9.9, "centre_eV": -7.77, "lower_mark_eV": -8.2, "upper_mark_eV": -7.3}, "Ga 4s": {"electrons_per_atom": 1.3, "centre_eV": -6.8, "lower_mark_eV": -9.7, "upper_mark_eV": -2.4}, "Ga 4p": {"electrons_per_atom": 2.8, "centre_eV": -3.08, "lower_mark_eV": -7.6, "upper_mark_eV": -0.7}}, "states_at_the_fermi_level_per_eV_per_atom": 0.32, "mean_states_per_eV_per_atom_in_ranges_from_the_fermi_level": {"−1.5 to 0 eV": 0.43, "−0.3 to 0 eV": 0.32, "0 to 0.3 eV": 0.29, "0 to 1.5 eV": 0.22}, "shares_at_the_fermi_level_percent": {"Y 4d": 41, "Ga 4p": 39, "Ga 4s": 5, "Cu 3d": 4, "Zn 3d": 1, "the rest": 10}, "states_at_the_fermi_level_per_eV_per_atom_of_its_element": {"Y 4d": 0.65, "Cu 3d": 0.11, "Zn 3d": 0.016, "Ga 4s": 0.039, "Ga 4p": 0.31}}, "ground_state": {"method": "r²SCAN", "program": "our DFT code", "energy_above_hull_meV_per_atom": 31, "magnetic_order": "none"}, "notes_on_the_results": {"notes": ["Within 1.5 eV of the Fermi level the density of states, per eV and atom and averaged over about 0.1 eV, is highest (0.50) at −1.40 eV. Within 1.5 eV of the Fermi level it is lowest (0.096) at +1.25 eV."]}, "run_times": {"this_property": ["Our DFT code, r²SCAN single point with density of states (10 atoms, 324 k-points, 1,792-point k-mesh for the density of states): 29 s on 16 vCPUs (AMD EPYC)."]}}